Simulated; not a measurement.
{"formula": "BaCa2La", "space_group": "P4/mmm", "property": "electric field gradients and quadrupole couplings", "method": {"name": "r²SCAN", "program": "dft", "known_error": "In our tests on 74 crystals, none a known magnet or with a U, 83 quadrupole couplings lay typically 10% from the measured ones, but small ones can be far off, and in four salts with nearly degenerate d orbitals Fe's Mössbauer splittings were mostly 1.6 to 3 times too large."}, "notes": ["The gradients are for atoms at rest. Vzz is the tensor's principal value of largest size. A coupling is the size of eQVzz/h, for the isotope's tabulated quadrupole moment Q (Stone, IAEA, INDC(NDS)-0833, 2021)."], "caution": "Some of these results are doubtful; see the notes after them.", "values": {"sites": {"Ba": {"Vzz_1e21_V_per_m2": -4.78, "asymmetry": 0.3, "isotope": "137Ba", "quadrupole_coupling_size_MHz": 27.3, "highest_NQR_line_MHz": 13.8}, "Ca": {"Vzz_1e21_V_per_m2": 0.22, "asymmetry": 0.17, "isotope": "43Ca", "quadrupole_coupling_size_MHz": 0.217, "highest_NQR_line_MHz": 0.046}, "La": {"Vzz_1e21_V_per_m2": 3.61, "asymmetry": 0.07, "Vzz_axis": "along c", "isotope": "139La", "quadrupole_coupling_size_MHz": 18.0, "highest_NQR_line_MHz": 3.85}}}, "structure": {"cell": {"a": 4.344, "c": 9.926}, "sites": [["Ba", "1a", 0, 0, 0], ["Ca", "2h", 0.5, 0.5, 0.2803], ["La", "1b", 0, 0, 0.5]], "relaxed_in": "r²SCAN", "starting_structure": "a calculated one from the Alexandria database"}, "ground_state": {"method": "r²SCAN", "program": "dft", "energy_above_hull_meV_per_atom": 65, "magnetic_order": "antiferromagnetic"}, "notes_on_the_results": {"notes": ["The run for the nuclei lost most of the crystal's weak moments, so its values aren't those of the magnetic state.", "At Ba and Ca, a coarser mesh of k-points may change the gradient by up to a quarter, or by 0.04 × 10²¹ V/m² where it is small.", "The remaining notes are on the crystal's structure and ground state.", "Only some starts reach its moments, and DFT often gives such a metal moments that the real one lacks, so this one's may not be real.", "In its magnetic order, a distortion strains the crystal by up to 1.0% and shifts atoms by up to 0.02 Å, which is averaged out in the structure that is given."]}, "run_times": {"this_property": ["r²SCAN single point with electric field gradients, 2 runs (16 atoms, spin-polarised): 4.9 min (128 k-points) and 7.8 min (256 k-points) on 16 vCPUs (AMD EPYC)."]}}